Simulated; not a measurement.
{"formula": "K3In2Sb3", "space_group": "Cmcm", "property": "Bader charges", "method": {"name": "r²SCAN+rVV10, with Bader's analysis of the density", "program": "our DFT code", "known_error": "In our tests on over 100 crystals, our DFT code's and VASP's mean charges of an element differed by 0.01 e in the median, and by about 0.3 e at most, in perchlorates, where our DFT code's match a calculation with all the electrons."}, "notes": ["Sites are numbered by element in the order of the structure's list, and are given only where an element's atoms differ by 0.05 e or more.", "A Bader charge is not an oxidation state: in a salt it's usually smaller, and in an alloy it also counts how the atoms share the space.", "Our own script averages the atoms' charges, and gives any maximum of the density on a bond between two like atoms of a non-metal or metalloid to those atoms.", "The values leave out spin–orbit coupling."], "caution": "The crystal's structure or ground state is in some doubt; see the notes after the results.", "values": {"mean_charges_e": {"K": 0.76, "In": 0.33, "Sb": -0.98}, "charges_of_unlike_sites_e": {"Sb1": -1.11, "Sb2": -0.92}, "mean_basin_volumes_Å3": {"K": 23.2, "In": 28.2, "Sb": 48.5}}, "structure": {"cell": {"a": 4.718, "b": 14.277, "c": 16.282}, "sites": [["K", "4c", 0, 0.1609, 0.25], ["K", "8f", 0, 0.4431, 0.1109], ["In", "8f", 0, 0.2551, 0.5953], ["Sb", "4c", 0, 0.8467, 0.25], ["Sb", "8f", 0, 0.1331, 0.0491]], "relaxed_in": "r²SCAN+rVV10", "starting_structure": "a calculated one from the Alexandria database"}, "ground_state": {"method": "r²SCAN+rVV10", "program": "our DFT code", "energy_above_hull_meV_per_atom": 21, "magnetic_order": "none"}, "notes_on_the_results": {"notes": ["The remaining notes are on the crystal's structure and ground state.", "The crystal lies 21 meV per atom above another structure of this formula, one built by analogy with a form of K₃In₂As₃, in space group Cmce.", "In r²SCAN+rVV10, a gap as narrow as this crystal's is often half the real one, or less."]}, "run_times": {"this_property": ["Our DFT code, r²SCAN+rVV10 single point with Bader charges (16 atoms, 80 k-points): 20 s on 16 vCPUs (Intel Xeon)."]}}